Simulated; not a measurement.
{"formula": "BaSi6N8", "space_group": "Imm2", "property": "point defect", "of": {"defect": "interstitial H"}, "method": {"name": "HSE06 supercell at one k-point, with the atoms held where r²SCAN left them after a search in PBEsol, and corrected for its size", "program": "VASP 6.6.1, with our DFT code for the band gap and the permittivities, and pydefect 0.10.1 for the correction", "known_error": "Hydrogen's levels were 0.09 eV from measured ones on average in eight semiconductors, though in wide gaps it came out deep where a shallow state is also seen."}, "notes": ["Charges from +1 to −1 were calculated, in a supercell of 90 atoms whose images lie 9.7 Å apart. There, at one mean-value k-point, away from Γ, VASP relaxed 13 defect structures with PBEsol, and then, with r²SCAN, the best at each charge that the defect held. A relaxation stops, often at its first step in the second functional, once it is predicted to gain under 4 meV more in the first or 8 meV in the second, and that gain is counted. One that runs out of steps may have up to 50 meV left. The size correction (after Kumagai and Oba) uses a static permittivity of 10.2 to 11.1 by axis.", "Only its likeliest places were calculated, so a lower one may have been missed. Only the nearest neighbours are listed, so longer bonds may be left out.", "The remaining notes are on the crystal's structure and ground state.", "The gap in r²SCAN is typically 20 to 30% too narrow, by our tests."], "caution": "Some of these results are doubtful; see the notes after them.", "structure": {"cell": {"a": 7.938, "b": 9.356, "c": 4.841}, "sites": [["Ba", "2a", 0, 0, 0], ["Si", "4d", 0, 0.3715, 0.4835], ["Si", "8e", 0.2011, 0.3392, 0.9884], ["N", "4c", 0.2154, 0, 0.5445], ["N", "4d", 0, 0.3176, 0.1386], ["N", "8e", 0.1794, 0.2982, 0.6371]], "relaxed_in": "r²SCAN", "starting_structure": "a calculated one from the Materials Project"}, "values": {"host_band_gap_eV": 4.52, "stable_charges": null, "transition_levels": [{"charges": "+1/-1", "above_valence_band_eV": null, "below_conduction_band_eV": null}]}, "ground_state": {"method": "r²SCAN", "program": "our DFT code", "energy_above_hull_meV_per_atom": 0, "magnetic_order": "none"}, "notes_on_the_results": {"notes": ["VASP then ran HSE06 on two of the defect's structures and on the perfect cell, with the atoms held. Those are the states that were stable in r²SCAN or might become so, and the hybrid hasn't tested any other charge. The valence-band top is the perfect cell's highest level, moved by r²SCAN's step from its k-point to the true top, and the gap of 4.5 eV is HSE06's by our DFT code.", "As the Fermi level rises through the gap, the defect's charge seems to go from +1 to −1. (+1/−1) isn't settled: at a charge of 0, the search for a trapped electron found only one that has at most a quarter of its orbital on any one atom, and whose depth this method can't give. Whatever that state's energy, the charges +1 and −1 cross 3.03 eV above the valence-band top and 1.49 eV below the conduction-band bottom, so the donor level is at least that deep. The charge of −1 may not be stable at all, since the state at a charge of 0 may lie lower.", "Counting from the valence-band top, the study from r²SCAN's energies, in the same gap, has (+1/−1) unsettled at 3.04 eV.", "At a charge of +1, it has 1 N at 1.04 Å. At a charge of −1, it has 4 Si at 1.79 to 2.18 Å.", "HSE06 often makes so wide a gap too narrow, by a few tenths of an eV or, in the widest, by over 2 eV, so levels may lie further from one edge or both than is given, and one just inside the true gap may be missed."]}, "run_times": {"this_property": ["Our DFT code, r²SCAN single point (15 atoms, 45 k-points): 5 s on 4 vCPUs (AMD EPYC).", "Our DFT code, HSE06 single point with band energies (15 atoms, 32 k-points, bands at 2 k-points): 37 s on 16 vCPUs (AMD EPYC).", "Our DFT code, r²SCAN single point with band energies (15 atoms, 135 k-points, bands at 4 k-points): 9 s on 4 vCPUs (AMD EPYC).", "Our DFT code, r²SCAN DFPT Γ-point phonons, permittivity and Born charges with their ground state (15 atoms, 45 k-points, further k-points of its own for the field's response): 22 s on 16 vCPUs (AMD EPYC).", "pydefect, finite-size charge corrections, 18 runs: 2 to 4 s each on 4 vCPUs, summing to 48 s.", "Its runs, timed or not, include those on the perfect crystal, and the semilocal search for the defect's structures."]}}